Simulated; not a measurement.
{"formula": "Cs2K2TeO5", "space_group": "P4_2/mnm", "property": "large polarons", "method": {"name": "r²SCAN, by Fröhlich's model and Feynman's solution of it, from the band masses, the Born charges and the vibrations at Γ", "program": "dft", "known_error": "In our tests on six simple semiconductors and halides, the electrons' coupling lay within 20% of the value that follows from measurements in five (listed by Devreese, arXiv:cond-mat/0004497) and was half of it in CuCl (whose measured phonon we took from memory), and holes, edges of d or f bands and compounds of Pb, Bi or Po weren't tested."}, "notes": ["Spin–orbit coupling is left out. Where an edge is made of the levels of Te, other than s levels, it can change that carrier's mass severalfold, and the other values change with the mass.", "Masses are in electron masses, at the polar phonons' energy from each band edge, and α is the Fröhlich coupling. The model leaves out short-range forces, which can trap a carrier whatever its α.", "The remaining notes are on the crystal's structure and ground state.", "The gap in r²SCAN is typically 20 to 30% too narrow, by our tests."], "structure": {"cell": {"a": 9.178, "c": 9.624}, "sites": [["Cs", "4d", 0, 0.5, 0.25], ["Cs", "4f", 0.165, 0.165, 0], ["K", "8j", 0.3754, 0.3754, 0.2168], ["Te", "4g", 0.3098, 0.6902, 0], ["O", "4g", 0.1655, 0.8345, 0], ["O", "8i", 0.2314, 0.4992, 0], ["O", "8j", 0.1778, 0.1778, 0.3001]], "relaxed_in": "r²SCAN", "starting_structure": "a measured one from the Crystallography Open Database"}, "values": {"electron_frohlich_coupling": 3.71, "electron_polaron_binding_meV": 118, "electron_polaron_mass_m_e": 1.2, "hole_frohlich_coupling": 23.4, "hole_polaron_binding_meV": null, "hole_polaron_mass_m_e": null, "mean_longitudinal_polar_phonon_meV": 30}, "ground_state": {"method": "r²SCAN", "program": "dft", "energy_above_hull_meV_per_atom": 0, "magnetic_order": "none"}, "notes_on_the_results": {"notes": ["ε∞ is 2.93 and ε₀ is 9.01, and 1/ε∞ − 1/ε₀, as a mean over directions, is 0.230. The longitudinal polar modes that screen most lie between 11 and 87 meV. One mean stands for them only roughly.", "Electrons, at Γ: the conductivity mass is 0.50, and α uses ⟨√m⟩² = 0.49. Summed over the polar modes, α is 3.71, and with a mean phonon of 30 meV the length √(ħ/2mω) is 16.0 Å. The polaron is bound by 118 meV, and its mass is 1.2.", "Holes, at Z: the conductivity mass is 27, and α uses ⟨√m⟩² = 19, over 2 bands. Summed over the polar modes, α is 23.39, and with a mean phonon of 30 meV the length √(ħ/2mω) is 2.6 Å. The polaron is bound by 1810 meV, and its mass is 170000. With the band's anisotropy, the coupling adds to the polaron's mass, to first order, as α = 26.12 would in a round band. The bands' mixing, which is left out, would make the polaron heavier. By direction and band, the masses run from about 9.4 to 40 or more, so one mass stands for them only roughly. The polaron's binding and mass count as no value, since so strongly coupled a carrier may well trap itself and hop, which a large polaron's model doesn't describe. Many carriers would lie further from the edge than the band was followed, so the conductivity mass and the polaron's mass are rough.", "Each band within 0.12 eV of an edge is calculated out to 0.4 Å⁻¹ from it, and interpolated smoothly between the calculated directions. The conductivity mass is from the carriers' mean squared speed in those bands, by Boltzmann's weights. Their kT is set to two fifths of the phonons' energy, so that a parabolic band's current would be carried at that energy.", "For the coupling and the range of masses, a band is taken as a parabola in each direction, which understates α and the polaron's mass where it flattens further out. Where it doesn't reach the phonons' energy, the parabola is fitted where it comes nearest to that, and is rough. In the coupling, a split-off band counts by its Boltzmann factor at 300 K, or is left out if it's over 0.04 eV away and flat in some direction. A polaron's mass is the conductivity mass times the factor that Feynman's whole solution gives for the ellipsoid that best fits its band."]}, "run_times": {"this_property": ["r²SCAN DFPT Γ-point phonons, permittivity and Born charges with their ground state (40 atoms, 3×3×3 k-mesh, further k-points of its own for the field's response): 3.1 min on 16 vCPUs (Intel Xeon).", "r²SCAN single point with band energies, 2 runs (40 atoms, 3×3×3 k-mesh, bands at 49 k-points): 43 s each on 16 vCPUs (Intel Xeon).", "Together these used 73 vCPU-minutes."]}}